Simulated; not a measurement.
{"formula": "BaAu3Al4", "space_group": "P4/mmm", "property": "relaxed structure and formation energy", "method": {"name": "r²SCAN", "program": "our DFT code", "known_error": "On alloys and other crystals with few anions or none in our tests, it missed measured formation enthalpies by 0.05 eV per atom and volumes by 1.5% on average. Its competing phases and elements may have used any of our builds. Put on one zero, their energies agreed within 0.13 meV per atom in nine of ten, but about one magnetic run in fifty ended in another state."}, "notes": ["A learned potential took the relaxation's first steps, and DFT finished it. No distortion of lower symmetry was looked for, except any that an order of spins or orbitals brings, so the crystal may be unstable against one.", "The values with spin–orbit coupling rest on a further run, with no atom moved. All the others leave it out. In our tests on six compounds, our DFT code and VASP differed by 0.01 eV per atom on average in the coupling's effect on the formation energy.", "The hull is built from a list of measured and predicted phases of these elements, in the same method. Most of those were relaxed by a learned potential and then loosely by DFT, which in a few left the potential's cell as it was.", "In our tests the cohesive energies of 22 transition metals missed by 0.4 eV per atom on average, and a compound carries its elements' errors in proportion.", "The states at the Fermi level are averaged over about 0.1 eV.", "A label such as Au1 counts that element's sites, in the structure's order.", "The formation energy is relative to bcc Ba, fcc Au and fcc Al.", "Our list of phases has no other structure of this formula, so none was compared."], "values": {"formation_energy_eV_per_atom": -0.593, "energy_above_hull_meV_per_atom": 23, "cohesive_energy_eV_per_atom": 3.93, "band_gap_eV": 0.0, "states_at_fermi_level_per_eV_per_atom": 0.39, "unenhanced_sommerfeld_coefficient_mJ_per_K2_per_mol_of_atoms": 0.93, "density_g_per_cm3": 8.23, "volume_Å3_per_atom": 21.1, "magnetic_order": "none", "formation_energy_with_spin_orbit_eV_per_atom": -0.628, "band_gap_with_spin_orbit_eV": 0.0, "states_at_fermi_level_with_spin_orbit_per_eV_per_atom": 0.38, "dimensions_of_bonding": 3, "is_polar": false, "nearest_neighbours_Å": {"Au–Al": 2.6, "Ba–Au": 3.46}, "neighbours": {"Ba": "8 Au at 3.46 Å and 8 Al at 3.68 Å", "Au1": "8 Al at 2.62 Å [cube]", "Au2": "4 Al at 2.60 Å, 1 Au at 3.10 Å and 4 Ba at 3.46 Å", "Al": "4 Au (2 at 2.60 and 2 at 2.62 Å), 5 Al (1 at 2.89 and 4 at 3.10 Å) and 2 Ba at 3.68 Å"}, "lowest_mixture_of_other_formulas": [{"formula": "Ba2Au5Al5", "space_group": "Amm2", "share_of_atoms": 0.6, "formation_energy_eV_per_atom": -0.685, "structure_is_by_analogy": true}, {"formula": "AuAl2", "space_group": "Fm-3m", "share_of_atoms": 0.225, "formation_energy_eV_per_atom": -0.483, "structure_is_from": "the Materials Project"}, {"formula": "BaAu2Al4", "space_group": "Pnma", "share_of_atoms": 0.175, "formation_energy_eV_per_atom": -0.553, "structure_is_from": "Alexandria"}], "energy_above_that_mixture_meV_per_atom": 23}, "structure": {"cell": {"a": 4.378, "c": 8.808}, "sites": [["Ba", "1a", 0, 0, 0], ["Au", "1b", 0, 0, 0.5], ["Au", "2h", 0.5, 0.5, 0.1758], ["Al", "4i", 0, 0.5, 0.3357]], "relaxed_in": "r²SCAN", "before_relaxation": {"source": "a guess, made by putting other elements into a known structure and scaling its cell", "space_group": "P4/mmm", "cell": {"a": 4.482, "c": 8.656}, "sites": [["Ba", "1a", 0, 0, 0], ["Au", "1b", 0, 0, 0.5], ["Au", "2h", 0.5, 0.5, 0.1654], ["Al", "4i", 0, 0.5, 0.3321]]}}, "notes_on_the_results": {"notes": ["No lower state came from starting with parallel spins."]}, "run_times": {"relaxation_and_ground_state": ["The learned potential PET-MAD, first guess at the structure, which DFT may not use (8 atoms): 10 s on 4 vCPUs (AMD EPYC).", "Our DFT code, r²SCAN single point, 5 runs (8 atoms): from 9 s (64 k-points, spin-polarised) to 16 s (512 k-points) on 4 vCPUs (AMD EPYC), summing to 54 s.", "Our DFT code, r²SCAN relaxation (8 atoms, 216 k-points, 4 steps): 14 s on 4 vCPUs (AMD EPYC).", "Our DFT code, r²SCAN relaxation (8 atoms, 512 k-points, 4 steps): 7 s on 16 vCPUs (AMD EPYC).", "Our DFT code, r²SCAN single point with band energies (8 atoms, 294 k-points, bands at 144 k-points): 6 s on 16 vCPUs (AMD EPYC).", "Our DFT code, r²SCAN single point with density of states (8 atoms, 128 k-points, 1,024-point k-mesh for the density of states): 16 s on 4 vCPUs (AMD EPYC).", "Our DFT code, r²SCAN+SOC single point with density of states (8 atoms, 128 k-points, 1,024-point k-mesh for the density of states): 14 s on 16 vCPUs (AMD EPYC).", "Together these used 13 vCPU-minutes."]}}